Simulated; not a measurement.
{"material": "Nb(110) on Si₃N₄(10−10) (α-silicon nitride structure)", "family": "metal films on ceramics with which they would react", "design": {"metal": "Nb(110)", "substrate": "alpha-Si3N4(10-10)"}, "interface": "Nb(110) on Si₃N₄(10−10) (α-silicon nitride structure)", "metal_structure": "bcc", "model": "A clean film on a clean face, at 0 K. It is strained to a common cell with at least six of its atoms to a layer, and never to a smaller one or a multiple of that, even where the two lattices match, so it usually meets the face at many different sites. The work of adhesion is the work to part them, or twice the metal's surface energy if that is less. The contact angle follows from it by the Young–Dupré equation.", "method": "r²SCAN+rVV10 with PAW, in the DFT code. The learned potential PET-MAD searched for the face's reconstruction and the film's placing, and DFT relaxed the lowest that it found, with the ceramic's lower half held and the film's outer layers rigid. There is no dipole correction. The search had left different reconstructions on the slab's top and its underside, and the film was laid on each. The first is the top's, and the second is the underside's, copied to the top. The work is counted from the more stable interface, which is the first, to the lower of the two bare slabs and of the two free films. The structures, the distances and the work before the sides relax are that interface's. The ceramic's surface energy is that of a slab with the lower of those two reconstructions on both sides, by r²SCAN+rVV10, with its own PAW datasets and a smooth cutoff centred on 510 eV. The metal's surface energy is for the film's own strain, by r²SCAN+rVV10, with its own PAW datasets and a smooth cutoff centred on 330 eV. The crystal was strained in the plane as the film is, and its planes' spacing was relaxed. A slab of eight such planes, with one cell in the plane and so no room to reconstruct, was relaxed, and counted from that crystal. With no strain that method gives 2.49 J/m², against 2.48 at 450 eV in the DFT code. Each material's crystal and the ceramic's surface energy were calculated once beforehand, and aren't among this design's timed runs. The crystals are from the DFT code.", "check_against_measurements": {"summary": "This method failed its check. On 45 pairs that would react, changes in the work of adhesion were 1.3 J/m² from those of liquid drops, mostly read at second hand, where 0.45 was allowed and predicting none gives 0.94. Under half of the large changes had the right sign. The drops' works were divided by 0.78, for temperature. A real drop lies on the products of its reaction, while this film lies on the unreacted crystal. The angle was not scored, and the height and any barrier are unchecked.", "properties": {}}, "caution": "Some of these results are doubtful; see the notes after them.", "work_of_adhesion_J_per_m2": 3.09, "work_to_part_J_per_m2": 3.09, "work_to_part_before_sides_relax_J_per_m2": 4.55, "work_to_part_by_PET_MAD_J_per_m2": null, "given_back_as_sides_relax_J_per_m2": null, "contact_angle_degrees": 75, "metal_surface_energy_J_per_m2": 2.46, "ceramic_surface_energy_mean_of_both_faces_J_per_m2": 2.9, "first_layer_above_highest_ceramic_atom_angstrom": 1.91, "first_layer_to_nearest_ceramic_atom": {"Nb–Si": {"least_angstrom": 2.59, "mean_angstrom": 2.76, "film_atoms": 6, "film_atoms_near_the_least": 5, "near_means_within_angstrom": 0.35}, "Nb–N": {"least_angstrom": 2.09, "mean_angstrom": 2.6, "film_atoms": 6, "film_atoms_near_the_least": 3, "near_means_within_angstrom": 0.35}}, "in_the_top_angstrom_of_a_cell_of_the_bare_face": "5 N and 3 Si, for the reconstruction under the film", "area_angstrom2": 43.5, "film_principal_strains": [-0.0164, -0.0409], "angle_as_laid_between_film_shortest_in_plane_bond_and_face_shortest_repeat_degrees": 0.0, "k_mesh": [5, 3, 1], "electron_barrier_with_HSE06_edges_eV": 3.6, "ceramic_HSE06_gap_on_its_mesh_eV": 6.14, "barrier_range_over_the_middle_atoms_eV": 0.57, "barrier_definition": "The bulk's HSE06 conduction edge, lined up on the electrostatic potential at the slab's middle atoms, less the slab's r²SCAN+rVV10 Fermi level. The range is the span of those atoms' line-ups. That span is between single sites of a thin, relaxed slab, and isn't the mean's error. In 173 test designs the innermost atoms alone moved the mean by at most about 0.25 eV.", "crystals": ["Si₃N₄ is indexed in P31c, with a = 7.742 Å, c = 5.614 Å, as DFT relaxed it. It started from the Materials Project's entry mp-2245, which PET-MAD relaxed first."], "structure_relaxed_by_PET_MAD": {"cell_angstrom": [[0.0, 5.614, 0.0], [-7.742, 0.0, 0.0], [0.0, 0.0, 32.263]], "elements": ["Si", "Si", "N", "N", "N", "N", "N", "Si", "Si", "Si", "Si", "N", "N", "N", "N", "N", "N", "Si", "Si", "Si", "Si", "N", "N", "N", "N", "N", "Si", "Si", "Si", "Si", "N", "N", "N", "N", "N", "Si", "Si", "Si", "Si", "N", "N", "N", "N", "N", "N", "Si", "Si", "Si", "Si", "N", "N", "N", "N", "N", "Si", "Si", "Nb", "Nb", "Nb", "Nb", "Nb", "Nb", "Nb", "Nb", "Nb", "Nb", "Nb", "Nb", "Nb", "Nb", "Nb", "Nb", "Nb", "Nb", "Nb", "Nb", "Nb", "Nb", "Nb", "Nb"], "positions_angstrom": [[-2.397, 2.64, 6.534], [-4.316, 4.49, 6.71], [-6.486, 2.674, 5.5], [-5.366, 0.078, 5.989], [-3.924, 2.968, 5.928], [-1.309, 1.409, 6.053], [-1.311, 3.94, 6.152], [-0.106, 2.694, 6.346], [-1.415, 5.501, 6.854], [-6.213, 0.022, 7.577], [-5.227, 1.82, 6.013], [-3.04, 5.444, 7.486], [-5.354, 4.26, 8.086], [-0.1, 5.583, 8.052], [-7.652, 2.735, 8.14], [-5.274, 1.491, 8.033], [-2.644, 2.432, 8.268], [-3.626, 1.061, 8.594], [-6.079, 2.876, 8.725], [-1.23, 2.677, 9.21], [-0.337, 5.523, 9.775], [-1.194, 1.302, 10.279], [-1.208, 4.09, 10.213], [-3.872, 0.802, 10.279], [-6.017, 2.644, 10.432], [-6.566, 5.425, 10.652], [-5.442, 1.1, 10.974], [-2.522, 1.1, 11.358], [-6.393, 3.907, 11.523], [-1.591, 3.883, 11.892], [-2.733, 2.616, 12.21], [-2.217, 5.41, 12.462], [-7.755, 3.572, 12.549], [-5.069, 1.321, 12.66], [-5.113, 4.114, 12.686], [-4.193, 2.741, 13.154], [-5.179, 5.543, 13.642], [-2.268, 5.552, 14.181], [-7.56, 3.921, 14.224], [-6.739, 5.459, 14.364], [-1.452, 4.135, 14.781], [-3.887, 5.575, 14.78], [-3.932, 2.781, 14.906], [-1.463, 1.372, 14.697], [-6.755, 2.66, 15.132], [-7.564, 1.127, 15.144], [-2.27, 2.753, 15.452], [-5.273, 2.775, 16.045], [-4.108, 5.544, 16.479], [-5.116, 1.298, 17.026], [-5.266, 4.295, 16.971], [-0.01, 0.483, 16.726], [-2.124, 2.455, 17.145], [-2.698, 5.318, 17.342], [-1.479, 0.886, 17.47], [-6.365, 5.625, 17.557], [-7.782, 6.208, 19.772], [-7.777, 9.031, 19.656], [-10.297, 8.137, 19.241], [-12.882, 7.125, 19.394], [-10.4, 5.258, 19.429], [-12.956, 9.881, 19.443], [-6.46, 5.256, 22.007], [-6.469, 8.076, 21.979], [-9.112, 7.141, 21.994], [-11.661, 6.201, 21.941], [-9.076, 9.933, 21.98], [-11.642, 9.003, 21.918], [-7.779, 6.197, 24.433], [-7.779, 9.004, 24.433], [-10.36, 8.068, 24.433], [-12.941, 7.133, 24.433], [-10.36, 5.261, 24.433], [-12.941, 9.94, 24.433], [-6.489, 5.261, 26.763], [-6.489, 8.068, 26.763], [-9.07, 7.133, 26.763], [-11.65, 6.197, 26.763], [-9.07, 9.94, 26.763], [-11.65, 9.004, 26.763]]}, "structure_relaxed_by_DFT": {"cell_angstrom": [[0.0, 5.614, 0.0], [-7.742, 0.0, 0.0], [0.0, 0.0, 32.263]], "elements": ["Si", "Si", "N", "N", "N", "N", "N", "Si", "Si", "Si", "Si", "N", "N", "N", "N", "N", "N", "Si", "Si", "Si", "Si", "N", "N", "N", "N", "N", "Si", "Si", "Si", "Si", "N", "N", "N", "N", "N", "Si", "Si", "Si", "Si", "N", "N", "N", "N", "N", "N", "Si", "Si", "Si", "Si", "N", "N", "N", "N", "N", "Si", "Si", "Nb", "Nb", "Nb", "Nb", "Nb", "Nb", "Nb", "Nb", "Nb", "Nb", "Nb", "Nb", "Nb", "Nb", "Nb", "Nb", "Nb", "Nb", "Nb", "Nb", "Nb", "Nb", "Nb", "Nb"], "positions_angstrom": [[-2.397, 2.64, 6.534], [-4.316, 4.49, 6.71], [-6.486, 2.674, 5.5], [-5.366, 0.078, 5.989], [-3.924, 2.968, 5.928], [-1.309, 1.409, 6.053], [-1.311, 3.94, 6.152], [-0.106, 2.694, 6.346], [-1.415, 5.501, 6.854], [-6.213, 0.022, 7.577], [-5.227, 1.82, 6.013], [-3.04, 5.444, 7.486], [-5.354, 4.26, 8.086], [-0.1, 5.583, 8.052], [-7.652, 2.735, 8.14], [-5.274, 1.491, 8.033], [-2.644, 2.432, 8.268], [-3.626, 1.061, 8.594], [-6.079, 2.876, 8.725], [-1.23, 2.677, 9.21], [-0.337, 5.523, 9.775], [-1.194, 1.302, 10.279], [-1.208, 4.09, 10.213], [-3.872, 0.802, 10.279], [-6.017, 2.644, 10.432], [-6.566, 5.425, 10.652], [-5.442, 1.1, 10.974], [-2.522, 1.1, 11.358], [-6.393, 3.907, 11.523], [-1.592, 3.882, 11.896], [-2.733, 2.615, 12.203], [-2.225, 5.408, 12.457], [-7.755, 3.578, 12.544], [-5.068, 1.32, 12.653], [-5.109, 4.115, 12.676], [-4.193, 2.741, 13.151], [-5.18, 5.541, 13.635], [-2.271, 5.551, 14.18], [-7.564, 3.924, 14.223], [-6.743, 5.463, 14.343], [-1.459, 4.131, 14.771], [-3.89, 5.578, 14.77], [-3.936, 2.783, 14.899], [-1.468, 1.377, 14.674], [-6.76, 2.662, 15.124], [-7.572, 1.131, 15.125], [-2.271, 2.746, 15.453], [-5.279, 2.783, 16.041], [-4.115, 5.547, 16.474], [-5.131, 1.296, 17.004], [-5.289, 4.31, 16.952], [-0.013, 0.477, 16.693], [-2.123, 2.444, 17.141], [-2.709, 5.318, 17.341], [-1.471, 0.873, 17.485], [-6.385, 5.644, 17.565], [-7.771, 6.231, 19.762], [-7.755, 9.039, 19.662], [-10.285, 8.17, 19.225], [-12.845, 7.177, 19.363], [-10.407, 5.26, 19.432], [-12.948, 9.874, 19.428], [-6.441, 5.294, 21.985], [-6.449, 8.119, 21.96], [-9.094, 7.15, 21.998], [-11.644, 6.219, 21.921], [-9.055, 9.936, 21.978], [-11.623, 9.014, 21.886], [-7.763, 6.217, 24.369], [-7.763, 9.024, 24.369], [-10.343, 8.088, 24.369], [-12.924, 7.152, 24.369], [-10.343, 5.281, 24.369], [-12.924, 9.96, 24.369], [-6.472, 5.281, 26.699], [-6.472, 8.088, 26.699], [-9.053, 7.152, 26.699], [-11.634, 6.217, 26.699], [-9.053, 9.96, 26.699], [-11.634, 9.024, 26.699]]}, "notes_on_the_results": {"warnings": ["The film lies on a reconstruction that, when bare, is 0.28 J/m² above the other. The work to part assumes that the face has time to rebuild as it's bared, and would be 3.37 J/m² if it hadn't. A film that is laid cold may stay on the lower reconstruction, where it takes 2.16 J/m² to part.", "The face's reconstructions come from short searches, so the film or the bare face may prefer yet another.", "To fit the cell, the film's area is reduced by over 5%. The metal's surface energy is that strained film's. The comparison with measurements used unstrained ones, so it doesn't test this one.", "The work to part, the contact angle and any cap on the work of adhesion are the strained film's too. A thick film or a drop would shed the strain, and its values would need a less strained cell.", "By PET-MAD's energies of known phases, these two would react, by 0.48 eV an atom. This is their contact before any new phase has grown."], "why_null": "work_to_part_by_PET_MAD_J_per_m2 and given_back_as_sides_relax_J_per_m2 weren't calculated for the slabs that give the work to part."}, "run_times": ["search of a film's placings with PET-MAD (80 atoms): 67 s on 16 vCPUs (AMD EPYC).", "r²SCAN+rVV10 relaxation of a slab, 5 runs (24 to 80 atoms): 42 to 600 s each on 16 vCPUs (AMD EPYC, Intel Xeon).", "r²SCAN+rVV10 single point of a bare slab, 2 runs (56 atoms): 29 to 30 s each on 16 vCPUs (Intel Xeon).", "r²SCAN+rVV10 single point of a bare film in the DFT code, 2 runs (24 atoms): 14 to 29 s each on 16 vCPUs (AMD EPYC, Intel Xeon).", "r²SCAN+rVV10 single point of a joined cell, 2 runs (80 atoms): 62 to 73 s each on 16 vCPUs (Intel Xeon).", "r²SCAN+rVV10 single point of a crystal (28 atoms): 23 s on 16 vCPUs (Intel Xeon).", "HSE06 single point of a crystal (28 atoms): 81 s on 16 vCPUs (Intel Xeon).", "search of a film's placings with PET-MAD (80 atoms): 58 s on 16 vCPUs (AMD EPYC).", "r²SCAN+rVV10 relaxation of a joined cell (80 atoms): 158 s on 16 vCPUs (Intel Xeon).", "r²SCAN+rVV10 relaxation of a bare slab, 2 runs (56 atoms): 47 to 277 s each on 16 vCPUs (AMD EPYC, Intel Xeon).", "r²SCAN+rVV10 relaxation of a bare film in the DFT code, 2 runs (24 atoms): 108 to 124 s each on 16 vCPUs (Intel Xeon).", "r²SCAN+rVV10 relaxation of a metal's crystal and slab, 2 runs (8 atoms): 12 to 15 s each on 16 vCPUs (AMD EPYC)."]}